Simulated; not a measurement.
{"formula": "Sr4Pt2Al3", "space_group": "C2/m", "property": "optical response and colour of a metal", "method": {"name": "r²SCAN", "program": "dft", "known_error": "In our tests on 21 metals, its reflectance near 633 nm missed the measured one by 4 percentage points in the median, but by 19 to 28 in copper, TiN and AuAl₂, and in an earlier test by 38 in VN."}, "notes": ["The spectrum is that of independent particles, without local fields or spin–orbit coupling. The free electrons' damping isn't calculated, but taken as 0.1 eV. The transitions between bands are smeared by 0.1 eV, and their lifetimes, which would smooth peaks and dips, are left out.", "A reflectance is a flat surface's at normal incidence, and the colour is that of its mirror reflection in daylight. They and ε are means over polarisations. The film is free-standing and has that mean ε, and the sunlight is AM1.5G. The sphere is far smaller than the wavelength, and a value for a range is a mean over photon energy.", "The lowest plasmon is taken as the first energy at which ε₁ rises through zero with an ε₂ under 2, or under 5 if that zero is sharp. The strongest peak of energy loss can lie far higher. Over 8 eV ε₁ often grazes zero, so the plasmon can be many eV wide, and another zero could have counted. Its energy hasn't been tested against measurement."], "values": {"unscreened_plasma_energy_of_free_electrons_eV": 3.0, "least_unscreened_plasma_energy_over_polarisations_eV": 2.33, "polarisation_of_plasmon_and_onset": "in the direction in which the crystal conducts best", "lowest_plasmon_eV": 8.58, "interband_onset_eV": null, "reflectance_percent": {"450 nm": 44, "550 nm": 54, "633 nm": 62, "650 nm": 62}, "permittivity_at_633_nm": {"ε1": -7.2, "ε2": 11}, "interband_ε2": {"0.5 eV": 64, "0.75 eV": 45, "1 eV": 33, "1.25 eV": 22, "1.5 eV": 18, "2 eV": 11, "3 eV": 6.0, "5 eV": 4.4}, "plasmonic_quality_−ε1/ε2_at_633_nm": 0.63, "colour_CIELAB": {"L*": 79, "a*": 3, "b*": 10, "C*": 10}, "sunlight_absorbed_by_an_opaque_piece_percent": 41, "daylight_through_a_10_nm_film_percent": 43, "width_of_hyperbolic_range_eV": 0.0, "absorption_of_a_small_sphere_in_water_um2_per_um3": {"400 to 700 nm": 32, "700 to 1350 nm": 5.9}, "mean_interband_ε2_from_800_to_2500_nm": 34}, "structure": {"cell": {"a": 16.842, "b": 4.109, "c": 7.629, "beta": 108.25}, "sites": [["Sr", "4i", 0.232, 0, 0.1892], ["Sr", "4i", 0.4203, 0, 0.6149], ["Pt", "4i", 0.4137, 0, 0.0513], ["Al", "2a", 0, 0, 0], ["Al", "4i", 0.0956, 0, 0.7616]], "relaxed_in": "r²SCAN", "starting_structure": "a calculated one from the Alexandria database"}, "ground_state": {"method": "r²SCAN", "program": "dft", "energy_above_hull_meV_per_atom": 87, "magnetic_order": "none"}, "notes_on_the_results": {"notes": ["The free electrons' plasma energy is 3.00 eV (3.8 along b, 2.7 at 31° from a and 2.3 at 49° from c). The plasmon is given for light polarised in the direction in which the crystal conducts best. With the transitions between bands, the lowest plasmon lies at 8.58 eV, where that polarisation's ε₁ rises through zero and ε₂, with the free electrons' part, is 1.3.", "For light polarised in the direction in which the crystal conducts best, the ε₂ of the transitions between bands is already over 1 at 0.3 eV, the lowest energy that is looked at, so no onset is given. A clear window, in which it stays under 1 just above the plasmon, is looked for only where the plasmon lies under 5 eV.", "At 633 nm, by axis, ε is −10 + 9.0i along b, −6.4 + 12i at 27° from a and −4.6 + 13i at 45° from c. Depending on the polarisation, the reflectance runs from 57 to 70%, a contrast of 13 points.", "The absorption of a small sphere of it in water has no strong, clear peak between 0.5 and 5 eV, but rises to 98 μm² per μm³ by 5 eV. The sphere's plasmon needs ε₁ near −3.5 and a small ε₂.", "From 3.15 eV to 4.54 eV, ε₁ is negative for one polarisation and positive for another, and that is the widest of several such stretches. But to count as hyperbolic it has to be larger in size than ε₂ in both, and no such range is 0.05 eV wide. Within that stretch it comes nearest at 3.56 eV, where ε is −2.5 + 5.5i along b and 2.3 + 4.1i at 32° from c."]}, "run_times": {"this_property": ["r²SCAN single point with independent-particle optics (9 atoms, 288 k-points, 144-point k-mesh for the optics, 143 bands, k·p interpolation between the k-points): 38 s on 16 vCPUs (AMD EPYC)."]}}